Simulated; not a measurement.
{"formula": "Ba2VSi2O8", "space_group": "P4bm", "property": "surface energy and band edges", "of": {"face": "(1 0 0)", "termination": "O, with Ba at 1.04 Å beneath it as cut"}, "method": {"name": "r²SCAN+U (U = 1 eV on V) on a slab", "program": "dft"}, "notes": ["Those differ slightly, which adds to the error of any difference between the runs, and can by itself fail a check.", "The cut isn't flat, but goes round some atoms.", "The cut breaks 13.5 Ba–O (2.66 to 2.81 Å) and 4.5 V–O (1.96 Å) bonds per nm², besides 4.5 Ba–O (3.37 Å) contacts, for the two new faces together.", "The slab is bare and stoichiometric. A learned potential (PET-OMat) chose its cut and starting positions, from which r²SCAN+U relaxed it, with its middle held.", "The remaining notes are on the crystal's structure and ground state.", "r²SCAN+U can choose the wrong magnetic order, or give one to a crystal that really has none.", "A U can give moments to a compound with one d electron that really has none, as it does the metal SrVO₃, and VO₂, whose ions really pair."], "caution": "Some of these results are doubtful; see the notes after them.", "values": {"surface_energy_J_per_m2": null, "ionisation_energy_eV": null, "electron_affinity_eV": null}, "structure": {"cell": {"a": 8.506, "c": 5.229}, "sites": [["Ba", "4c", 0.1717, 0.6717, 0], ["V", "2a", 0, 0, 0.461], ["Si", "4c", 0.3704, 0.8704, 0.4778], ["O", "2a", 0, 0, 0.7722], ["O", "2b", 0.5, 0, 0.3656], ["O", "4c", 0.3714, 0.8714, 0.7826], ["O", "8d", 0.0775, 0.2055, 0.3456]], "relaxed_in": "r²SCAN+U (U = 1 eV on V)", "starting_structure": "a measured one from the Crystallography Open Database", "slab": {"atoms": 78, "thickness_A": 25.5, "surface_cell": {"a": 5.23, "b": 8.51, "gamma": 90.0}}}, "ground_state": {"method": "r²SCAN+U", "program": "dft", "energy_above_hull_meV_per_atom": 0, "magnetic_order": "antiferromagnetic", "kind_of_order_is_decided_in_this_method": false}, "notes_on_the_results": {"notes": ["More than 3.5 Å below the face, neighbouring atoms move 0.5 Å against each other as the slab relaxes, so it may no longer be a piece of this crystal. So its figures are unreliable, and none is given as a value.", "In the slab's middle, the orbitals that have a U started from the crystal's own filling. Near its faces they went on from a thinner slab's, which had started from that too. The free atoms were slightly shaken. Some or all of the outer V ions ended in another filling than the crystal's. The outer ions' other fillings weren't searched, and one may lie lower.", "The remaining notes are on the crystal's structure and ground state.", "The magnetic order is undecided, since the lowest states are too close to rank with confidence.", "The gap depends on the order: in r²SCAN+U and on the same k-points, another state, with a net moment of 1.0 μB per formula unit, has a gap that is 0.10 eV narrower."], "on_the_method": {"known_error": "None applies, since it gives no value."}}, "run_times": {"this_property": ["The learned potential PET-OMat, first guess at the structure, which DFT may not use (26 atoms): 16 s on 4 vCPUs (AMD EPYC).", "The learned potential PET-OMat, screening and relaxations of candidate slabs, 5 runs: from 2.2 min (at most 96 atoms, 1 face) to 5.4 min (at most 96 atoms, 6 faces) on 16 vCPUs, summing to 18 min.", "r²SCAN+U single point, 12 runs (spin-polarised): from 17 s (26 atoms, 45 k-points) to 14 min (156 atoms, 6 k-points, cell with vacuum) on 16 vCPUs, summing to 35 min.", "r²SCAN+U single point, 2 runs (spin-polarised, cell with vacuum): 10 min (78 atoms, 49 k-points) and 28 min (156 atoms, 35 k-points) on 32 vCPUs.", "r²SCAN+U single point, 2 runs (26 atoms, spin-polarised): 33 s (36 k-points) and 35 s (32 k-points) on 4 vCPUs (AMD EPYC).", "r²SCAN+U relaxation in a fixed cell, 8 runs (spin-polarised): from 30 s (26 atoms, 32 k-points, 6 steps) to 11 min (26 atoms, 637 k-points, 6 steps) on 16 vCPUs (AMD EPYC), summing to 22 min.", "r²SCAN+U single point with band energies, 2 runs (78 atoms, spin-polarised, cell with vacuum): 4.1 min (8 k-points, bands at 22 k-points) and 5.5 min (12 k-points, bands at 29 k-points) on 16 vCPUs (AMD EPYC).", "r²SCAN+U single point with band energies (26 atoms, 36 k-points, bands at 1 k-point, spin-polarised): 39 s on 4 vCPUs (AMD EPYC).", "HSE06 single point with band energies (26 atoms, 36 k-points, bands at 5 k-points, spin-polarised): 63 s on 16 vCPUs (AMD EPYC).", "HSE06 single point (52 atoms, 3 k-points, spin-polarised, cell with vacuum): 25 min on 16 vCPUs (AMD EPYC).", "r²SCAN+U relaxation in a fixed cell, 2 runs (52 atoms, spin-polarised, cell with vacuum): 14 min (4 k-points, 8 steps) and 37 min (25 k-points, 5 steps) on 16 vCPUs (AMD EPYC).", "r²SCAN+U relaxation in a fixed cell (78 atoms, 25 k-points, spin-polarised, cell with vacuum, 15 steps): 1.8 h on 32 vCPUs (AMD EPYC).", "r²SCAN+U single point, 2 runs (49 k-points, spin-polarised, cell with vacuum): 8.7 min (52 atoms) and 60 min (78 atoms) on 32 vCPUs (AMD EPYC).", "r²SCAN+U single point (52 atoms, 9 k-points, spin-polarised, cell with vacuum): 2.8 min on 16 vCPUs (AMD EPYC).", "HSE06 single point, unfinished (52 atoms, 9 k-points, spin-polarised, cell with vacuum): 13 h on 16 vCPUs (AMD EPYC).", "Together these used 356 vCPU-hours.", "These runs were for 4 cuts of its faces together."]}}